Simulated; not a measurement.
{"formula": "RuIr5", "space_group": "P4/mmm", "property": "plasma frequency and Fermi velocity", "method": {"name": "r²SCAN", "program": "The DFT code and BoltzTraP2 26.3.1", "known_error": "In our tests on 28 metals, its plasma frequencies missed the measured ones by 13% in the median and were mostly too high, most of all in the magnets Fe and FeSn, at 1.7 and 2.6 times the measured."}, "notes": ["BoltzTraP2 interpolated the bands from 10710 irreducible k-points. The sums over the Fermi surface are at 300 K, without spin–orbit coupling. The plasma frequency is Drude's, unscreened. All electrons are taken to have one mean free path λ, which isn't calculated. Correlations that make electrons heavier are left out."], "values": {"plasma_frequency_eV": 9.52, "rms_fermi_velocity_1e5_m_per_s": 7.61, "resistivity_times_mean_free_path_1e-16_ohm_m2": 4.32, "lowest_plasma_frequency_eV": 8.66, "highest_plasma_frequency_eV": 9.92, "resistivity_times_mean_free_path_along_best_axis_1e-16_ohm_m2": 3.95, "resistivity_times_mean_free_path_along_worst_axis_1e-16_ohm_m2": 5.29}, "structure": {"cell": {"a": 2.709, "c": 11.511}, "sites": [["Ru", "1a", 0, 0, 0], ["Ir", "1d", 0.5, 0.5, 0.5], ["Ir", "2g", 0, 0, 0.3332], ["Ir", "2h", 0.5, 0.5, 0.164]], "relaxed_in": "r²SCAN", "starting_structure": "a calculated one from the Alexandria database"}, "ground_state": {"method": "r²SCAN", "program": "dft", "energy_above_hull_meV_per_atom": 14, "magnetic_order": "none"}, "notes_on_the_results": {"notes": ["The plasma frequency is 9.92 eV in the ab plane and 8.66 along c, with a root mean square of 9.52. On their own k-mesh, these sums have 0.84 states per eV and atom at the Fermi level.", "The resistivity times λ is 3.95 × 10⁻¹⁶ Ω m² in the ab plane and 5.29 along c, with a harmonic mean of 4.32.", "The remaining notes are on the crystal's structure and ground state.", "The crystal lies 14 meV per atom above another structure of this formula, one from Alexandria in space group Cmmm."]}, "run_times": {"this_property": ["r²SCAN single point with band energies, 7 runs (6 atoms, 512 k-points): from 10 s (bands at 98 k-points) to 26 s (bands at 320 k-points) on 4 vCPUs, summing to 2.5 min.", "r²SCAN single point with band energies, 14 runs (6 atoms, 512 k-points): from 7 s (bands at 588 k-points) to 15 s (bands at 1,339 k-points) on 16 vCPUs, summing to 2.6 min.", "BoltzTraP2, band interpolation and Boltzmann transport, 4 runs (6 atoms, 14 bands): from 20 s (98 irreducible k-points) to 39 s (1,467 irreducible k-points) on 4 vCPUs (Intel Xeon), summing to 1.9 min.", "BoltzTraP2, band interpolation and Boltzmann transport, 2 runs (6 atoms, 14 bands): 1.7 min (3,996 irreducible k-points) and 9.6 min (10,710 irreducible k-points) on 32 vCPUs (Intel Xeon).", "Together these used 7.0 vCPU-hours."]}}